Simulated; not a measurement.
{"material": "ScRe₂ on AlN(000-1)", "family": "contacts to nitride semiconductors", "design": {"semiconductor": "AlN", "face": "(000-1)", "contact": "ScRe2"}, "name": "ScRe₂ on AlN(000-1)", "semiconductor": "AlN", "semiconductor_face": "(000-1)", "contact": "ScRe2", "contact_structure": "relaxed from COD 1522214", "contact_space_group": "P6_3/mmc", "spin": "none, so any magnetic order is left out", "terminating_element": null, "segregated_element": null, "method": "Periodic cells of alternating semiconductor and contact, each with two interfaces and its own orientation of the contact, which takes the strain. The learned potential PET-MAD chose each cell's endings and arrangement. Our DFT code then relaxed all but the semiconductor's middle in r²SCAN (PAW, 480 eV). A barrier joins r²SCAN's Fermi level to the bulk's HSE06 band edges through the electrostatic potential in that middle, with spin–orbit coupling in the valence edge. It is the named face's, and the interface energy is the mean of that face's and the opposite one's. The interface energy is against the bulk semiconductor and the strained contact, whose strain energy is the learned potential's, at the chemical potentials given, which are in the middle of any range that is left free, and against the pure element for any added atoms. That with no reservoir has each cell at the potentials that favour it least, of those that the two crystals allow. A relaxation has settled once its forces are under 0.12 eV/Å and the next step promises under 0.03 eV, or once they are under 0.35 eV/Å and two steps have gained under 0.03 eV.", "check_against_measurements": {"summary": "This method failed its comparison with measurements on such contacts. Against published electron barriers of 13 contacts on GaN and AlN, it was 1.16 eV off (root mean square), though studies of n-type and p-type layers differ by more than that among themselves. Within one study, the difference between two contacts was 1.00 eV off, which is worse than the 0.42 eV of predicting none. AlGaN₂, BN, most compounds and interface energies are unchecked. That comparison came before the search was made to favour stoichiometric faces, and a rerun of most of its cases was still worse than predicting none. The calculated gaps of GaN and AlN are 3.15 and 5.61 eV, against a measured 3.43 (Liu et al., MRS Proceedings) and 6.02 (Physical Review B 82, 075208, 2010). So these values are this method's, and aren't known to be a real contact's.", "properties": {}}, "notes": ["with one cell, the barrier is that of the arrangement found, and another search could give a different one", "on this polar face the barrier is rough, as the potential's slope in the semiconductor's middle is followed in a straight line to the face", "every interface is clean and at 0 K; the search lets the outer 3 to 4 Å of each crystal mix, which for a reactive metal can take up most or all of the contact, as that may be only 11 Å thick", "the search is short and can miss the lowest arrangement, and the barriers have no image lowering or band bending", "the k-mesh is shifted to leave out the zone's centre, so states at a band's very edge aren't sampled; a negative barrier means that the Fermi level lies in the band, and its size is rough", "VASP supplied the band edges' small steps from the k-mesh to the true extrema, and the spin–orbit shift", "in choosing the cells, any more or less N than a stoichiometric face has was priced at whichever end of the semiconductor's range of chemical potentials favours it least", "the search could add or remove outer atoms, so the element that meets the contact needn't be the one that usually ends this face"], "electron_barrier_eV": 1.18, "hole_barrier_eV": 4.42, "hse06_band_gap_eV": 5.61, "interface_energy_J_per_m2": 1.77, "interface_energy_with_no_reservoir_J_per_m2": 2.05, "values_are": "means over the cells", "cells_without_a_result": 0, "barrier_standard_error_eV": 0.27, "barrier_standard_error_is": "from the 0.27 eV by which such a contact's cells usually scatter", "chemical_potentials_against_the_elements_eV": {"Al": -1.63, "N": -1.63, "Sc": -0.59, "Re": -0.3}, "cells": [{"contact_face": "(0001)", "contact_strains_percent": [2.2, 2.2], "area_angstrom2": 25.1, "formula": "Al27N27Re17Sc10", "electron_barrier_eV": 1.18, "hole_barrier_eV": 4.42, "interface_energy_J_per_m2": 1.77, "rough_electron_barrier_at_the_opposite_face_eV": 2.62, "k_mesh": [6, 6, 1], "largest_force_eV_per_angstrom": 0.079, "relaxation_settled": true, "thickest_mixed_layer_angstrom": 0.0, "contact_atoms": 27, "contact_atoms_over_3.6_angstrom_from_the_semiconductors": 21, "structure_from_the_learned_potential": {"lattice_angstrom": [[4.659, 2.69, 0.0], [-4.659, 2.69, 0.0], [-1.543, 0.924, 41.312]], "species": ["Re", "Re", "Re", "Sc", "Re", "Sc", "Al", "Al", "Al", "N", "N", "N", "Al", "Al", "Al", "N", "N", "N", "Al", "Al", "Al", "N", "N", "N", "Al", "Al", "Al", "N", "N", "N", "Al", "Al", "Al", "N", "N", "N", "Al", "Al", "Al", "N", "N", "N", "Al", "Al", "Al", "N", "N", "N", "Al", "Al", "Al", "N", "N", "N", "Al", "Al", "Al", "N", "N", "N", "Sc", "Re", "Sc", "Re", "Re", "Re", "Sc", "Re", "Sc", "Re", "Re", "Re", "Sc", "Re", "Sc", "Re", "Re", "Re", "Sc", "Re", "Sc"], "cartesian_positions_angstrom": [[0.779, 4.906, -14.568], [0.767, 2.247, -14.56], [-1.53, 3.588, -14.562], [3.11, 3.582, -12.941], [1.553, 0.898, -12.291], [0.006, 3.584, -12.269], [-1.612, 2.646, -10.238], [-0.008, 0.075, -10.236], [1.623, 2.659, -10.234], [0.001, 3.587, -9.77], [1.554, 0.897, -9.629], [3.106, 3.587, -9.603], [-0.0, 3.586, -7.787], [3.106, 3.587, -7.705], [1.553, 0.897, -7.703], [-1.543, 2.699, -7.18], [1.54, 2.694, -7.181], [0.003, 5.365, -7.181], [-1.547, 2.695, -5.258], [0.002, -0.008, -5.258], [1.548, 2.693, -5.258], [1.552, 0.896, -4.697], [-1.552, 0.896, -4.699], [0.0, 3.585, -4.684], [1.553, 0.897, -2.781], [-1.553, 0.897, -2.781], [0.0, 3.586, -2.781], [-1.553, 2.69, -2.193], [0.0, 0.0, -2.193], [1.553, 2.69, -2.193], [-1.553, 2.69, -0.294], [0.0, 0.0, -0.294], [1.553, 2.69, -0.294], [1.553, 0.897, 0.294], [-1.553, 0.897, 0.294], [0.0, 3.586, 0.294], [1.553, 0.897, 2.193], [-1.553, 0.897, 2.193], [0.0, 3.586, 2.193], [-1.553, 2.69, 2.781], [0.0, 0.0, 2.781], [1.553, 2.69, 2.781], [-1.551, 2.691, 4.664], [0.0, 0.001, 4.664], [1.554, 2.689, 4.663], [1.553, 0.895, 5.29], [-1.554, 0.898, 5.289], [0.002, 3.587, 5.29], [-1.557, 0.899, 7.159], [0.003, 3.588, 7.159], [-3.106, 3.583, 7.16], [-1.547, 2.694, 7.798], [4.652, 2.692, 7.798], [1.555, 2.684, 7.801], [4.617, 2.712, 9.653], [-1.513, 2.716, 9.654], [1.556, 2.642, 9.658], [-3.102, 3.551, 10.347], [0.026, 3.606, 10.352], [-1.583, 0.912, 10.355], [-3.115, 1.797, 11.802], [-0.029, 1.794, 12.131], [3.105, 1.795, 12.472], [-1.59, 1.799, 14.13], [-3.844, 3.112, 14.138], [0.806, 3.202, 14.148], [3.115, 1.808, 15.669], [0.004, 1.804, 16.228], [-3.096, 1.808, 16.737], [3.859, 3.097, 18.352], [1.624, 1.811, 18.357], [-0.793, 3.204, 18.356], [-3.098, 1.808, 19.951], [0.01, 1.804, 20.461], [3.114, 1.807, 20.944], [-3.843, 3.098, 22.545], [-1.616, 1.809, 22.545], [0.813, 3.206, 22.549], [3.114, 1.812, 24.176], [0.007, 1.81, 24.621], [-3.094, 1.813, 25.196]]}, "structure_relaxed_in_r2scan": {"lattice_angstrom": [[4.659, 2.69, 0.0], [-4.659, 2.69, 0.0], [-1.582, 0.898, 41.38]], "species": ["Re", "Re", "Re", "Sc", "Re", "Sc", "Al", "Al", "Al", "N", "N", "N", "Al", "Al", "Al", "N", "N", "N", "Al", "Al", "Al", "N", "N", "N", "Al", "Al", "Al", "N", "N", "N", "Al", "Al", "Al", "N", "N", "N", "Al", "Al", "Al", "N", "N", "N", "Al", "Al", "Al", "N", "N", "N", "Al", "Al", "Al", "N", "N", "N", "Al", "Al", "Al", "N", "N", "N", "Sc", "Re", "Sc", "Re", "Re", "Re", "Sc", "Re", "Sc", "Re", "Re", "Re", "Sc", "Re", "Sc", "Re", "Re", "Re", "Sc", "Re", "Sc"], "cartesian_positions_angstrom": [[0.767, 4.902, -14.624], [0.764, 2.275, -14.625], [-1.511, 3.59, -14.628], [3.106, 3.587, -13.056], [1.551, 0.895, -12.403], [0.002, 3.586, -12.297], [-1.626, 2.632, -10.284], [-0.013, 0.092, -10.284], [1.64, 2.655, -10.284], [0.0, 3.586, -9.773], [1.553, 0.897, -9.62], [3.106, 3.586, -9.582], [0.0, 3.586, -7.83], [3.106, 3.587, -7.723], [1.553, 0.896, -7.739], [-1.542, 2.703, -7.166], [1.537, 2.693, -7.166], [0.005, 5.363, -7.166], [-1.545, 2.695, -5.272], [0.002, -0.007, -5.272], [1.542, 2.691, -5.272], [1.555, 0.895, -4.678], [-1.555, 0.895, -4.683], [-0.0, 3.589, -4.665], [1.553, 0.897, -2.781], [-1.553, 0.897, -2.781], [0.0, 3.586, -2.781], [-1.553, 2.69, -2.193], [0.0, 0.0, -2.193], [1.553, 2.69, -2.193], [-1.553, 2.69, -0.294], [0.0, 0.0, -0.294], [1.553, 2.69, -0.294], [1.553, 0.897, 0.294], [-1.553, 0.897, 0.294], [0.0, 3.586, 0.294], [1.553, 0.897, 2.193], [-1.553, 0.897, 2.193], [0.0, 3.586, 2.193], [-1.553, 2.69, 2.781], [0.0, 0.0, 2.781], [1.553, 2.69, 2.781], [-1.553, 2.69, 4.677], [0.0, 0.001, 4.677], [1.553, 2.69, 4.677], [1.553, 0.897, 5.275], [-1.553, 0.897, 5.276], [0.0, 3.587, 5.276], [-1.555, 0.899, 7.17], [0.003, 3.588, 7.171], [-3.105, 3.584, 7.169], [-1.551, 2.694, 7.765], [4.656, 2.692, 7.762], [1.555, 2.685, 7.764], [4.618, 2.697, 9.653], [-1.523, 2.725, 9.656], [1.57, 2.65, 9.655], [-3.122, 3.561, 10.282], [0.032, 3.59, 10.269], [-1.565, 0.923, 10.274], [-3.098, 1.783, 11.815], [0.029, 1.791, 12.025], [3.09, 1.792, 12.565], [-1.625, 1.797, 14.17], [-3.887, 3.098, 14.16], [0.77, 3.17, 14.161], [3.079, 1.799, 15.724], [-0.018, 1.796, 16.243], [-3.13, 1.797, 16.787], [3.833, 3.095, 18.366], [1.59, 1.796, 18.368], [-0.825, 3.189, 18.366], [-3.129, 1.797, 19.944], [-0.023, 1.797, 20.476], [3.078, 1.799, 20.989], [-3.887, 3.092, 22.566], [-1.642, 1.8, 22.564], [0.772, 3.195, 22.565], [3.08, 1.799, 24.148], [-0.024, 1.798, 24.651], [-3.127, 1.798, 25.206]]}}], "notes_on_the_results": {"notes": ["the search could add or remove atoms at the chemical potentials given, as if from a reservoir, and the interface energy includes what that gained; had the two crystals been their only source, with pure elements left over, the same cells would give 2.05 J/m², or less if those elements reacted in turn"]}, "run_times": ["structure search with the learned potential PET-MAD (81 atoms): 428 s on 16 vCPUs (AMD EPYC).", "r²SCAN relaxation in our DFT code (81 atoms): 220 s on 16 vCPUs (Intel Xeon).", "r²SCAN single point in our DFT code (81 atoms): 451 s on 16 vCPUs (Intel Xeon)."]}